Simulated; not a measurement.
{"formula": "Rb2Sc2HfTe6", "space_group": "C2/m", "property": "effective masses", "method": {"name": "r²SCAN+rVV10 without spin–orbit coupling or phonons, as the bare bands' conductivity masses, averaged over each edge's carriers at 300 K", "program": "The DFT code and BoltzTraP2 26.3.1", "known_error": "In our tests against HSE06 with spin–orbit coupling, r²SCAN's mean masses were 8% off for the electrons of 12 semiconductors and 13% off for the holes of nine, which were mostly too light."}, "notes": ["A carrier's mass is the harmonic mean over directions.", "The distance to the next band is the least at one k-point, among the states within 0.1 eV of the edge.", "Spin–orbit coupling on its heavy atoms can change the masses markedly.", "Coordinates of k are in the reciprocal axes of the conventional cell.", "The remaining notes are on the crystal's structure and ground state.", "Without spin–orbit coupling, a narrow gap in r²SCAN+rVV10 of a compound of Sb, Te, Hg or Tl can be too wide as well as too narrow.", "With spin–orbit coupling a gap in r²SCAN+rVV10 is usually too narrow, so it needn't be nearer the real one than the gap without."], "structure": {"cell": {"a": 7.226, "b": 12.522, "c": 8.974, "beta": 105.89}, "sites": [["Rb", "4g", 0, 0.1676, 0], ["Sc", "4h", 0, 0.3319, 0.5], ["Hf", "2c", 0, 0, 0.5], ["Te", "4i", 0.2674, 0, 0.3093], ["Te", "8j", 0.2318, 0.1629, 0.6922]], "relaxed_in": "r²SCAN+rVV10", "starting_structure": "a calculated one from the Alexandria database"}, "values": {"electron_mass_mₑ": 0.65, "electron_masses_by_direction_mₑ": {"along b": 0.46, "along a": 0.51, "normal to the ab plane": 2.0}, "electron_density_of_states_mass_mₑ": 1.9, "effective_density_of_conduction_states_at_300_K_per_cm3": 6.5e+19, "conduction_bottom_at": "zone-boundary point k = (0, 1, 0)", "distance_to_the_next_conduction_band_eV": 0.1, "hole_mass_mₑ": 0.38, "hole_masses_by_direction_mₑ": {"along a": 0.25, "along b": 0.26, "normal to the ab plane": 9.6}, "hole_density_of_states_mass_mₑ": 1.0, "effective_density_of_valence_states_at_300_K_per_cm3": 2.6e+19, "valence_top_at": "Γ", "distance_to_the_next_valence_band_eV": 0.0}, "ground_state": {"method": "r²SCAN+rVV10", "program": "dft", "energy_above_hull_meV_per_atom": 0, "magnetic_order": "none"}, "notes_on_the_results": {"notes": ["Two bands meet at the valence top, to within 5 meV."]}, "run_times": {"this_property": ["r²SCAN+rVV10 single point with band energies, 5 runs (11 atoms, 80 k-points): from 10 s (bands at 55 k-points) to 37 s (bands at 320 k-points) on 16 vCPUs, summing to 1.9 min.", "BoltzTraP2, band interpolation and Boltzmann transport (11 atoms, 5 bands, 573 irreducible k-points): 10 s on 4 vCPUs (AMD EPYC).", "Together these used 32 vCPU-minutes."]}}